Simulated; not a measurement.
{"formula": "PrHo3S6", "space_group": "P2_1/m", "property": "point defect", "of": {"defect": "Yb on Pr's site"}, "method": {"name": "r²SCAN supercell at one k-point, searched from several starting structures in PBEsol, corrected for its size, and set against HSE06's band edges", "program": "VASP 6.6.1, with our DFT code for the band edges and the permittivity, and pydefect 0.10.1 for the correction", "known_error": "Levels of a 4f shell weren't checked against measurement, but in r²SCAN Eu's lay 1.1 and 2.9 eV nearer the valence band, in two crystals, than an empirical model of spectra puts them; formation energies were 0.5 eV off for Schottky and Frenkel pairs, nearly all in halides, and a like calculation of neutral oxygen vacancies was 0.8 eV off."}, "notes": ["Charges from +3 to −1 were calculated, in a supercell of 60 atoms whose images lie 11.0 Å apart. There, at one mean-value k-point, away from Γ, VASP relaxed 17 defect structures with PBEsol, and then, with r²SCAN, the best at each charge that the defect held. A relaxation stops, often at its first step in the second functional, once it is predicted to gain under 4 meV more in the first or 8 meV in the second, and that gain is counted. One that runs out of steps may have up to 50 meV left. The size correction (after Kumagai and Oba) uses a static permittivity of 14.3 to 17.0 by axis.", "Only the nearest neighbours are listed, so longer bonds may be left out.", "The remaining notes are on the crystal's structure and ground state.", "Pr and Ho are calculated as trivalent, with their 4f electrons held in the core, so those moments and levels are left out. Their PAW files are pslibrary's, regenerated with an added f projector that was set by agreement with VASP.", "The gap in r²SCAN is typically 20 to 30% too narrow, by our tests."], "caution": "Some of these results are doubtful; see the notes after them.", "structure": {"cell": {"a": 11.043, "b": 3.979, "c": 11.321, "beta": 108.8}, "sites": [["Pr", "2e", 0.0497, 0.25, 0.1954], ["Ho", "2e", 0.1615, 0.25, 0.5871], ["Ho", "2e", 0.4421, 0.25, 0.3328], ["Ho", "2e", 0.6797, 0.25, 0.0019], ["S", "2e", 0.1195, 0.25, 0.9635], ["S", "2e", 0.3943, 0.25, 0.558], ["S", "2e", 0.4778, 0.25, 0.1115], ["S", "2e", 0.7332, 0.25, 0.7715], ["S", "2e", 0.8024, 0.25, 0.2514], ["S", "2e", 0.918, 0.25, 0.5928]], "relaxed_in": "r²SCAN", "starting_structure": "a calculated one from the Materials Project"}, "values": {"stable_charges": null, "transition_levels": null, "formation_energy_with_fermi_level_at_valence_band_top_eV": null, "formation_energy_with_fermi_level_in_mid_gap_eV": null}, "ground_state": {"method": "r²SCAN", "program": "our DFT code", "energy_above_hull_meV_per_atom": 0, "magnetic_order_without_4f_moments": "none"}, "notes_on_the_results": {"notes": ["The band edges are HSE06's, by our DFT code, 1.8 eV apart. Aligned by the mean electrostatic potential, HSE06's valence-band top lies 0.36 eV below r²SCAN's, and its conduction-band bottom 0.10 eV above r²SCAN's, whose gap is 1.33 eV with the supercell's settings. The 4f electrons of Pr and Ho are held in the core, so any band edge, level or trapping that they would bring is left out. Unless it is said below, a deep level stays put while those edges move, so its depth changes by that edge's shift.", "The defect's levels aren't settled, since at a charge of +3, +2, +1 and 0 a run didn't finish or didn't settle.", "The study goes on without counting those runs of the defect, so none of the numbers below is settled. As the Fermi level rises through the gap, the defect's charge goes from +2 to 0, then −1. (+2/0) lies 0.09 eV above the valence-band top and 1.70 eV below the conduction-band bottom. It takes more than one electron at once (negative U), and there the charge +1 lies 0.55 eV higher. (0/−1) lies 1.13 eV above the valence-band top and 0.66 eV below the conduction-band bottom. A missing state could only deepen the acceptor level.", "At a charge of −1, it has 8 S at 2.86 to 3.09 Å, where Pr had 8 S at 2.92 to 3.05 Å. At a charge of 0, with one unpaired electron and 66% of the atoms' spin on one Yb, it has 8 S at 2.78 to 3.11 Å, where Pr had 8 S at 2.92 to 3.05 Å. At a charge of +2, with one unpaired electron and 71% of the atoms' spin on one Yb, it has 8 S at 2.69 to 3.25 Å, where Pr had 8 S at 2.92 to 3.05 Å, and lies 0.4 Å off the site, and 2 S atoms have moved 0.7 to 0.8 Å off their sites, and two S have formed a bond of 2.12 Å.", "Formation energy, not settled: 0.40 eV with the Fermi level in mid-gap (0.23 eV at the valence-band top and −0.25 eV at the conduction-band bottom), under the conditions of growth that favour the defect most, with chemical potentials, counted from the elements at 0 K, of −5.22 eV for Yb and −6.13 eV for Pr, in equilibrium with elemental S, solid Ho₂S₃ (structure by analogy) and solid Yb₈S₁₁ (structure by analogy). Where the energy is below zero, the defect would form until it had moved the Fermi level.", "At a charge of −1 the defect can capture a hole from the valence-band top, which frees 1.13 eV. Its luminescence isn't settled, since its levels aren't, so these numbers are only for information. The atoms then move, by 1.3 amu^½ Å in mass-weighted distance, and give 0.21 eV to phonons, so the emission peaks at 0.93 eV. Of that relaxation, 0.14 eV is the correction for the cell's size, mostly for the ions' polarisation beyond it. The motion and its forces are only those within the cell. They relax too little within the cell for the phonons' energy to be told from noise, but by a classical estimate the band is 0.24 eV wide at half its height at 300 K. As it came, that energy is 27 meV, for a Huang–Rhys factor of 7.6, which is only for information. The two states' parabolas cross 1.0 eV up, which is the classical barrier to capture without light. Any error in HSE06's gap passes into these energies.", "At a charge of +3, +2, +1 and 0 at least one starting structure didn't settle, or rearranged the whole cell, and is left out. Where Yb has a partly filled d or f shell, its levels are less sure, since r²SCAN misplaces such a shell. Spin–orbit coupling is left out, though it is strong in the f shell of Yb. That near the valence-band top, and at so high a charge, (+2/0) may not lie in the gap at all, given the error of the correction for the cell's size. Not every starting structure settled in the search for a distortion that traps a hole at a charge of −1, so a lower state at a charge of 0 may have been missed. (+2/0) lies inside r²SCAN's own valence band, and is in the gap only if it really stays put while that edge moves to HSE06's."]}, "run_times": {"this_property": ["Our DFT code, r²SCAN single point (20 atoms, 20 k-points): 22 s on 4 vCPUs (Intel Xeon).", "Our DFT code, HSE06 single point (20 atoms, 36 k-points): 8.8 min on 32 vCPUs (Intel Xeon).", "Our DFT code, r²SCAN single point with band energies (20 atoms, 48 k-points, bands at 4 k-points): 11 s on 16 vCPUs (Intel Xeon).", "Our DFT code, r²SCAN DFPT Γ-point phonons, permittivity and Born charges with their ground state (20 atoms, 48 k-points, 336-point k-mesh for the field's response in a reduced basis): 14 min on 16 vCPUs (AMD EPYC).", "pydefect, finite-size charge corrections, 18 runs: 2 to 4 s each on 4 vCPUs, summing to 41 s.", "Its runs, timed or not, include those on the perfect crystal, and any on an element, but not those behind its hull of competing phases."]}}